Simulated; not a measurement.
{"series": "Cu adatoms on faces of Ag", "what_changes": "the face", "about": "These values are gathered from the members' own records, and the series may have further members that aren't given here. A pair of members is compared in the methods that have both. The methods disagree on it if two put it in opposite orders, each by more than any stated margin, and it's otherwise too close to tell if one is within that margin. Signs are counted likewise. A percentage is null where the mean size is within the margin. Agreement between methods doesn't show that they're right.", "quantities": [{"quantity": "barrier for hopping, in the easiest direction, in eV", "methods_and_checks": ["Plane-wave PAW in the DFT code. Sites and paths were searched on a learned potential that was corrected to each member's first method, and were converged in every semilocal one, while any hybrid's values are single points. A barrier for hopping is the highest saddle on the lowest route that was found from the adatom's lowest site to a copy of it, less that site's energy. On flat faces, mostly of metals, r²SCAN+rVV10's barriers have a median error of 26% against 87 measurements, which misses our mark of 20%."], "members": [{"member": "Ag(100)", "r²SCAN+rVV10": 0.72, "PBEsol": 0.743, "RPBE": 0.571}, {"member": "Ag(110)", "r²SCAN+rVV10": 0.273, "PBEsol": 0.298, "RPBE": 0.23}, {"member": "Ag(111)", "r²SCAN+rVV10": 0.082, "PBEsol": 0.088, "RPBE": 0.072}], "agreement": {"margin": 0.02, "all methods": {"on_each_member's_sign": {"agree": 3, "disagree": 0}, "on_each_pair's_order": {"agree": 3, "disagree": 0}}, "PBEsol against r²SCAN+rVV10": {"on_each_member's_sign": {"agree": 3, "disagree": 0}, "on_each_pair's_order": {"agree": 3, "disagree": 0}, "mean_difference": 0.018, "mean_absolute_difference_as_percent_of_the_mean_size": 5.0, "mean_absolute_difference_in_changes_between_members_as_percent_of_their_mean_size": 3.0}, "RPBE against r²SCAN+rVV10": {"on_each_member's_sign": {"agree": 3, "disagree": 0}, "on_each_pair's_order": {"agree": 3, "disagree": 0}, "mean_difference": -0.0673, "mean_absolute_difference_as_percent_of_the_mean_size": 18.8, "mean_absolute_difference_in_changes_between_members_as_percent_of_their_mean_size": 21.8}}}, {"quantity": "barrier for exchange with a surface atom, in eV", "methods_and_checks": ["Plane-wave PAW in the DFT code. Sites and paths were searched on a learned potential that was corrected to each member's first method, and were converged in every semilocal one, while any hybrid's values are single points. In an exchange the adatom takes a surface atom's place, and that atom becomes the adatom. On flat faces, mostly of metals, r²SCAN+rVV10's barriers have a median error of 26% against 87 measurements, which misses our mark of 20%."], "members": [{"member": "Ag(100)", "r²SCAN+rVV10": 0.508, "PBEsol": 0.56, "RPBE": 0.376}, {"member": "Ag(110)", "r²SCAN+rVV10": 0.287, "PBEsol": 0.329, "RPBE": 0.233}], "agreement": {"margin": 0.02, "all methods": {"on_each_member's_sign": {"agree": 2, "disagree": 0}, "on_each_pair's_order": {"agree": 1, "disagree": 0}}, "PBEsol against r²SCAN+rVV10": {"on_each_member's_sign": {"agree": 2, "disagree": 0}, "on_each_pair's_order": {"agree": 1, "disagree": 0}, "mean_difference": 0.047, "mean_absolute_difference_as_percent_of_the_mean_size": 11.8, "mean_absolute_difference_in_changes_between_members_as_percent_of_their_mean_size": 4.5}, "RPBE against r²SCAN+rVV10": {"on_each_member's_sign": {"agree": 2, "disagree": 0}, "on_each_pair's_order": {"agree": 1, "disagree": 0}, "mean_difference": -0.093, "mean_absolute_difference_as_percent_of_the_mean_size": 23.4, "mean_absolute_difference_in_changes_between_members_as_percent_of_their_mean_size": 35.3}}}, {"quantity": "adsorption energy, in eV", "methods_and_checks": ["Plane-wave PAW in the DFT code. Sites and paths were searched on a learned potential that was corrected to each member's first method, and were converged in every semilocal one, while any hybrid's values are single points. An adsorption energy is from the clean slab and the free atom, and is negative where the atom binds. Against 26 measured adsorption energies of metal atoms, nearly all on metals, r²SCAN+rVV10's median error is 26% (0.53 eV; always guessing the measured median gives 15%), and it binds too strongly in 21. That misses our mark of 10%."], "members": [{"member": "Ag(100)", "r²SCAN+rVV10": -3.056, "PBEsol": -3.053, "RPBE": -2.191}, {"member": "Ag(110)", "r²SCAN+rVV10": -3.366, "PBEsol": -3.351, "RPBE": -2.401}, {"member": "Ag(111)", "r²SCAN+rVV10": -2.754, "PBEsol": -2.755, "RPBE": -1.947}], "agreement": {"margin": 0.02, "all methods": {"on_each_member's_sign": {"agree": 3, "disagree": 0}, "on_each_pair's_order": {"agree": 3, "disagree": 0}}, "PBEsol against r²SCAN+rVV10": {"on_each_member's_sign": {"agree": 3, "disagree": 0}, "on_each_pair's_order": {"agree": 3, "disagree": 0}, "mean_difference": 0.00567, "mean_absolute_difference_as_percent_of_the_mean_size": 0.2, "mean_absolute_difference_in_changes_between_members_as_percent_of_their_mean_size": 2.6}, "RPBE against r²SCAN+rVV10": {"on_each_member's_sign": {"agree": 3, "disagree": 0}, "on_each_pair's_order": {"agree": 3, "disagree": 0}, "mean_difference": 0.879, "mean_absolute_difference_as_percent_of_the_mean_size": 28.7, "mean_absolute_difference_in_changes_between_members_as_percent_of_their_mean_size": 25.8}}}]}